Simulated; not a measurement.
{"formula": "PbPaUS6", "space_group": "P-31c", "property": "effective masses", "method": {"name": "r²SCAN+rVV10 without spin–orbit coupling or phonons, as the bare bands' conductivity masses, averaged over each edge's carriers at 300 K", "program": "The DFT code and BoltzTraP2 26.3.1"}, "notes": ["A carrier's mass is the harmonic mean over directions.", "The distance to the next band is the least at one k-point, among the states within 0.1 eV of the edge.", "The moments are held in their order, which a real crystal may have lost at 300 K. Another order, even of nearly the same energy, can halve or double a heavy mass.", "Values are capped at 50 mₑ. A heavier mass is only rough, and the interpolation's noise can make it far too light.", "In reality an actinide's 5f bands are much changed by spin–orbit coupling and by correlation, which are left out, so the figures for any edge that is made of them are only a rough guide.", "Coordinates of k are in the reciprocal axes of the conventional cell.", "The remaining notes are on the crystal's structure and ground state.", "Few compounds of Pa have been made, so a missing competing phase is likelier than usual.", "A partly filled 5f shell has several states in r²SCAN, and a calculation can end in one that is up to 0.1 eV per atom above the lowest, with another gap and another ranking of the magnetic orders.", "The ground state's moments on uranium are the spins alone, without the orbital moments that spin–orbit coupling brings. The real moments on uranium, and their order, may be quite different, or they may vanish.", "r²SCAN puts the filled 5f levels of uranium too high and the empty ones too low, so the real gap may be much wider than r²SCAN's.", "With spin–orbit coupling a gap in r²SCAN+rVV10 is usually too narrow, so it needn't be nearer the real one than the gap without.", "r²SCAN+rVV10 can choose the wrong magnetic order, or give one to a crystal that really has none."], "caution": "Some of these results are doubtful; see the notes after them.", "values": {"electron_mass_mₑ": 30, "electron_masses_by_direction_mₑ": {"in the ab plane": 20, "along c": "over 50"}, "electron_density_of_states_mass_mₑ": 22, "effective_density_of_conduction_states_at_300_K_per_cm3": 2.7e+21, "conduction_bottom_at": "near k = (0.09, 0.09, 0.31)", "distance_to_the_next_conduction_band_of_its_spin_eV": 0.0, "hole_mass_mₑ": 0.44, "hole_masses_by_direction_mₑ": {"in the ab plane": 0.48, "along c": 0.37}, "hole_density_of_states_mass_mₑ": 0.42, "effective_density_of_valence_states_at_300_K_per_cm3": 6.8e+18, "valence_top_at": "Γ", "distance_to_the_next_valence_band_of_its_spin_eV": 0.38}, "structure": {"cell": {"a": 6.911, "c": 11.924}, "sites": [["Pb", "2b", 0, 0, 0], ["Pa", "2c", "1/3", "2/3", 0.25], ["U", "2d", "2/3", "1/3", 0.25], ["S", "12i", 0.0028, 0.3648, 0.6306]], "relaxed_in": "r²SCAN+rVV10", "starting_structure": "a calculated one from the Alexandria database"}, "ground_state": {"method": "r²SCAN+rVV10", "program": "dft", "energy_above_hull_meV_per_atom": 63, "magnetic_order": "antiferromagnetic", "kind_of_order_is_decided_in_this_method": false}, "notes_on_the_results": {"notes": ["The conduction band comes within 0.02 eV of its bottom at Γ too.", "Electrons, whose edge lies at a point near k = (0.09, 0.09, 0.31): 20.5 mₑ in the ab plane and 370 along c, with a harmonic mean of 30.0. Their band comes within 0.02 eV of that edge at Γ, where the gap counts as direct. Their density-of-states mass, with all bands and valleys, is 22.3 mₑ. At the edge's own wavevector, the next band of its spin lies 0.01 eV higher. Among the states within 0.1 eV of the edge, that vertical distance falls to zero.", "The gap of these bands, 0.77 eV, is well under HSE06's, 1.42, so their edges may be other states than the real ones, or have other shapes.", "The remaining notes are on the crystal's structure and ground state.", "The magnetic order is undecided, since the lowest states are too close to rank with confidence.", "The gap depends on the order: in r²SCAN+rVV10 and on the same k-points, another state, with a net moment of 1.0 μB per formula unit, has a gap that is 0.05 eV narrower."], "on_the_method": {"known_error": "We have no test on magnets or on bands as narrow as its electrons', whose masses depend strongly on the functional, and whose real carriers often hop as small polarons."}}, "run_times": {"this_property": ["r²SCAN+rVV10 single point with band energies, 6 runs (18 atoms, 96 k-points, spin-polarised): from 23 s (bands at 40 k-points) to 4.7 min (bands at 320 k-points) on 16 vCPUs, summing to 11 min.", "BoltzTraP2, band interpolation and Boltzmann transport (18 atoms, 16 bands, 66 irreducible k-points): 5 s on 4 vCPUs (Intel Xeon).", "Together these used 3.0 vCPU-hours."]}}